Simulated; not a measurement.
{"material": "5 layers of WSe₂, stacked as AbA BcB CaC BcB AbA", "series": ["5 layers of WSe₂: the stacking changes"], "method": "Plane-wave PAW DFT in VASP, with static nuclei and a dipole correction, for a free-standing stack. It's relaxed in r²SCAN+rVV10 at 380 eV and 12×12 k-points, and again in each of rev-vdW-DF2, optB86b-vdW and LDA, on that method's own lattice. The lattice is the lone layer's. HSE06-D3(BJ) gives single points on the r²SCAN+rVV10 structures, at 350 eV and 6×6 k-points. Levels are generalised Kohn–Sham ones, on the mesh and the lines of symmetry, or for HSE06 on its mesh and at the main method's edges and valleys. Spin–orbit coupling is left out unless it's named, and starts with spin were tried in r²SCAN+rVV10. Each layer's type of structure is assumed, and it may never have been made in that form. The stacking is chosen, and keeps its threefold symmetry. It needn't be the lowest. The FFT grids are set by hand, so that compared runs share them, and VASP warns wherever one is under its accurate size.", "definitions": "A stacking's letters are its planes' sites from the bottom, with capitals for the anions and a space between layers. Two layers are parallel if the sites run the same way from the first plane of each to its second. The binding energy is against the layers alone on the same lattice, per area of one interface, and a spacing is between the facing planes of atoms. The potential's step is the electrostatic potential in the vacuum above less that below, and so is positive where the dipole points up. An electron's vacuum level is that much higher below than above. The polarisation is the dipole per area, which is ε₀ times the step. The moved electrons are those that cross the middle of a gap as the layers are put together.", "known_errors": ["Against measurements, r²SCAN+rVV10's mean absolute error, as a share of their mean, is 16% for the steps of BN's and four dichalcogenides' parallel stacks of 2 to 6 layers (chiefly Wang et al., arXiv:2108.07659, and Cao et al., arXiv:2407.20303; 14 values, mostly too low; 18% in changes between like cases, with 13 of 16 the right way; mark met); 0.3% for hexagonal layers' lattice constants, against their bulk crystals' (11 values, mostly too high; 2.2% in changes between like cases, with 53 of 53 the right way; mark met); 1.6% for the distances between layers' middles, against their bulk crystals' (13 values, mostly too high; 3.4% in changes between like cases, with 67 of 67 the right way; mark met). The marks are our own, and were set beforehand.", "r²SCAN+rVV10's steps are 10% off measured ones in bilayers and 20% in thicker stacks, for BN and dichalcogenides. It puts MoS₂'s above those of WS₂, MoSe₂ and WSe₂, where the one study of all four puts it lowest.", "The LDA has no long-range dispersion. Its binding energies in an early sample of bilayers differ from r²SCAN+rVV10's by 34% (144 cases, mostly below, and 50% at worst).", "Band edges and gaps weren't checked against measurements. These methods' gaps, HSE06's included, are usually under a free layer's quasiparticle gap."], "layers": [{"layer": "WSe₂", "structure": "trigonal prismatic (H)", "r²SCAN+rVV10": {"own_lattice_constant_A": 3.303, "strain_percent": 0.0, "size_of_its_own_step_V": 0.0}}], "each_layer_against_the_one_below": ["parallel", "parallel", "parallel", "parallel"], "lattice_constant_A": {"r²SCAN+rVV10": 3.303, "rev-vdW-DF2": 3.299, "optB86b-vdW": 3.297, "LDA": 3.252}, "binding_energy_meV_per_A2": {"r²SCAN+rVV10": 21.88, "LDA": 12.45}, "spacings_from_the_bottom_A": {"r²SCAN+rVV10": [3.278, 3.27, 3.27, 3.278], "rev-vdW-DF2": [3.184, 3.184, 3.184, 3.184], "optB86b-vdW": [3.197, 3.196, 3.196, 3.197], "LDA": [3.078, 3.085, 3.085, 3.078]}, "potential's_step_mV": {"r²SCAN+rVV10": 0.0, "rev-vdW-DF2": 0.0, "optB86b-vdW": 0.0, "LDA": 0.0, "HSE06-D3(BJ)": 0.0}, "methods_agree_on_its_sign": "too small to tell", "polarisation_pC_per_m": {"r²SCAN+rVV10": 0.0, "rev-vdW-DF2": 0.0, "optB86b-vdW": 0.0, "LDA": 0.0, "HSE06-D3(BJ)": 0.0}, "rise_of_the_mean_potential_at_the_atoms_from_each_layer_to_the_next_mV": {"r²SCAN+rVV10": [-40.0, -47.2, 47.2, 40.0], "rev-vdW-DF2": [-42.7, -51.4, 51.4, 42.7], "rev-vdW-DF2 with spin–orbit coupling": [-42.4, -50.7, 50.7, 42.4], "optB86b-vdW": [-41.1, -49.0, 49.0, 41.1], "LDA": [-52.3, -63.1, 63.1, 52.3], "HSE06": [-37.1, -44.6, 44.5, 37.1]}, "electrons_moved_up_across_each_gap_1e12_per_cm2": {"r²SCAN+rVV10": [1.34, 1.46, -1.45, -1.34]}, "gap_eV": {"r²SCAN+rVV10": 1.247, "rev-vdW-DF2": 1.054, "rev-vdW-DF2 with spin–orbit coupling": 0.902, "optB86b-vdW": 1.08, "LDA": 0.971, "HSE06": 1.64}, "valence_and_conduction_edges_against_the_vacuum_above_eV": {"r²SCAN+rVV10": [-5.0, -3.753], "rev-vdW-DF2": [-5.013, -3.959], "rev-vdW-DF2 with spin–orbit coupling": [-4.96, -4.057], "optB86b-vdW": [-4.98, -3.899], "LDA": [-4.973, -4.002], "HSE06": [-5.179, -3.539]}, "their_places": {"r²SCAN+rVV10": ["Γ, with 4%, 24%, 44%, 24% and 4% on the layers from the bottom", "0.56 of the way from Γ to K, with 13%, 25%, 24%, 25% and 13% on the layers from the bottom"], "rev-vdW-DF2 with spin–orbit coupling": ["Γ, with 3%, 24%, 45%, 24% and 3% on the layers from the bottom", "0.56 of the way from Γ to K, with 15%, 24%, 22%, 24% and 15% on the layers from the bottom"], "HSE06": ["Γ, with 4%, 24%, 43%, 24% and 4% on the layers from the bottom", "0.56 of the way from Γ to K, with 13%, 25%, 25%, 25% and 13% on the layers from the bottom"]}, "r²SCAN+rVV10_structure": {"cell_A": [[2.8606, -1.6516, 0.0], [2.8606, 1.6516, 0.0], [0.0, 0.0, 44.0]], "fractional_positions": {"Se": "0.0000 0.0000 0.1617; 0.0000 0.0000 0.2375; 0.3333 0.3333 0.3120; 0.3333 0.3333 0.3878; 0.6667 0.6667 0.4621; 0.6667 0.6667 0.5379; 0.3333 0.3333 0.6122; 0.3333 0.3333 0.6880; 0.0000 0.0000 0.7625; 0.0000 0.0000 0.8383", "W": "0.3333 0.3333 0.1996; 0.6667 0.6667 0.3499; 0.0000 0.0000 0.5000; 0.6667 0.6667 0.6501; 0.3333 0.3333 0.8004"}}, "run_times": ["r²SCAN+rVV10 relaxation in VASP, 3 runs (3 atoms): 64 to 112 s each on 8 vCPUs (AMD EPYC).", "r²SCAN+rVV10 relaxation in VASP (15 atoms): 872 s on 16 vCPUs (AMD EPYC).", "r²SCAN+rVV10 single point and bands in VASP (15 atoms): 325 s on 32 vCPUs (AMD EPYC).", "rev-vdW-DF2 relaxation in VASP, 2 runs (3 atoms): 71 to 74 s each on 8 vCPUs (AMD EPYC).", "rev-vdW-DF2 relaxation in VASP (15 atoms): 399 s on 16 vCPUs (AMD EPYC).", "rev-vdW-DF2 single point and bands in VASP (15 atoms): 227 s on 16 vCPUs (Intel Xeon).", "rev-vdW-DF2 single point and bands with spin–orbit coupling in VASP (15 atoms): 944 s on 32 vCPUs (AMD EPYC).", "optB86b-vdW relaxation in VASP, 2 runs (3 atoms): 71 to 81 s each on 8 vCPUs (AMD EPYC, Intel Xeon).", "optB86b-vdW relaxation in VASP (15 atoms): 508 s on 16 vCPUs (AMD EPYC).", "optB86b-vdW single point and bands in VASP (15 atoms): 292 s on 16 vCPUs (AMD EPYC).", "LDA relaxation in VASP, 2 runs (3 atoms): 26 to 29 s each on 8 vCPUs (AMD EPYC).", "LDA relaxation in VASP (15 atoms): 459 s on 16 vCPUs (Intel Xeon).", "LDA single point and bands in VASP (15 atoms): 261 s on 16 vCPUs (AMD EPYC).", "r²SCAN+rVV10 single points with spin in VASP (15 atoms): 1,672 s on 16 vCPUs (AMD EPYC).", "r²SCAN+rVV10 single points of the layers, together and alone, in VASP (15 atoms): 614 s on 16 vCPUs (Intel Xeon).", "HSE06-D3(BJ) single point in VASP (15 atoms): 1,192 s on 32 vCPUs (AMD EPYC)."]}